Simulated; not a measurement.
{"property": "adsorption energy", "adsorbate": "TiF4", "adsorbate_name": "titanium tetrafluoride", "adsorbate_formula": "F4Ti", "surface": "bare Mo(110)", "series": ["Adsorption of compounds of Ti on bare Mo(110), changing the ligands", "Adsorption of the compounds MF4 on bare Mo(110), changing the central atom M", "Adsorption of TiF4 on the close-packed faces of bare metals, changing the metal", "Adsorption of TiF4 on the metals, nitrides and oxides that meet in selective deposition, changing the surface"], "definition": "The energy of the slab with one adsorbate, less those of the relaxed clean slab and the free adsorbate, so that a negative one means binding. It has no zero-point, thermal or spin–orbit term.", "method": "Plane-wave PAW DFT, with a dipole correction and Gaussian smearing of 0.2 eV, extrapolated to none. r²SCAN+rVV10 relaxed the slabs at a cutoff of 570 eV with a Γ-centred 3×3 mesh. rev-vdW-DF2 and vdW-DF2 each relaxed the lowest structure and its references again, with no search of its own (so a looser form may be lower in it) and with the slab scaled to its own lattice, at 510 eV (570 for vdW-DF2). The free adsorbate is in a box, at Γ with 0.01 eV of smearing. The DFT code's cutoffs are the middle of a smooth edge, and its single points have its search for lower electronic states. The slab's runs have no spin, and that with the adsorbate was tested for a magnetic state.", "slab": "The slab was cut from the bulk crystal, with 4 atomic layers. The lowest 2 are held at the bulk's places. Its cell has 64 Mo, and one adsorbate on one side, which is 0.89 per nm².", "search": "The learned potential PET-MAD with D3 and another learned potential proposed poses from 208 starts and 48 further moves. DFT took a few steps in 10 trials, and went on to relax 2. The search was for the whole molecule, and didn't look for its reactions, whose products may lie much lower. Starts were put in contact, so a barrier may lie between the gas and a structure here.", "known_errors": "Against 16 measured energies of NH₃ and small organic molecules on Cu, Ag, Au and Pt, r²SCAN+rVV10 failed our check. It missed them by 0.22 eV on average (31% of their mean), always binding too strongly, and changes between like cases by 0.22 eV (42%). The other methods' errors in the energies were 11% in rev-vdW-DF2, 34% in vdW-DF2 and 55% in RPBE (4 cases). None of those adsorbates had F or Ti. Against the RPA on its own structures, on Cu, Ru, Mo and TiN, r²SCAN+rVV10 bound molecules more strongly by 0.42 eV on average (44%, in 38 cases), and atoms and radicals by 0.45 eV (12%, in 17). rev-vdW-DF2 did so by 21% and 13%. In 70 random cases, two searches that were at least as thorough as this one differed by over 0.05 eV in five (by up to 1.2 eV, or about 50%), and in a sixth only one of them found a minimum with the molecule whole. So a lower structure is missed in a few per cent or more. In 25 cases, 1.3 to 2 times the area moved the energy by 0.02 eV on average (1%), and 0.19 at most. On ten metallic faces two more held layers moved CO's and O's energies by 0.06 eV on average (2%), and by 0.13 at most.", "adsorption_energy_eV": {"r²SCAN+rVV10": -2.1, "rev-vdW-DF2": -1.68, "vdW-DF2": -1.44}, "agreement": "The 3 functionals agree on the sign. They span 0.66 eV, or 31% of r²SCAN+rVV10's value.", "log10_of_the_desorption_rate_per_s": {"about": "Only an estimate, which takes the binding energy for the barrier. Its prefactor of 1e16 per second is assumed, and could be off by two or three powers of ten. Each 0.1 eV of error in the energy is about another, and r²SCAN+rVV10 mostly binds too strongly, so the true rate is probably higher, and may lie outside the range. A reaction may come first.", "150 °C": {"r²SCAN+rVV10": -9, "range_over_the_functionals": [-9, -1]}, "300 °C": {"r²SCAN+rVV10": -2, "range_over_the_functionals": [-2, 3]}}, "in_r²SCAN+rVV10": {"geometry": {"about": "A bond here is a distance within 0.4 Å of the sum of two covalent radii, or 0.3 Å with H.", "binding": "Its Ti is bonded to 1 Mo of the surface; 3 of its F are each bonded to 1 Mo of the surface.", "bonds_to_the_surface": {"adsorbate Ti (which had bonds to 4 F) to surface Mo": {"ang": [2.65], "bond_index_ICOBI": [0.7]}, "adsorbate F (which had bonds to 1 Ti) to surface Mo": {"ang": [2.1, 2.12, 2.12], "bond_index_ICOBI": [0.29, 0.29, 0.29]}}, "height_of_its_lowest_F_over_the_outermost_Mo_ang": 2.12, "its_most_changed_bonds_free_and_adsorbed_ang": {"Ti–F": [[1.748, 1.954], [1.748, 1.951], [1.748, 1.951], [1.748, 1.771]]}, "largest_move_in_the_slab_but_for_H_ang": {"Mo": 0.16}, "shortest_distance_to_its_periodic_images_ang": 8.06}, "parts_of_the_energy_eV": {"straining_the_slab": 0.3, "straining_the_adsorbate": 3.31, "joining_the_two_in_those_shapes": -5.71}, "rVV10's_term_within_the_whole_eV": -0.39, "bader_charges_e": {"net_on_the_adsorbate's_atoms": -0.9, "at_its_closest_bonds_before_and_after": {"adsorbate Ti (which had bonds to 4 F)": [2.42, 1.93], "adsorbate F (which had bonds to 1 Ti)": [-0.61, -0.72], "surface Mo": [-0.07, -0.25]}}, "dipole_of_the_free_adsorbate_debye": 0.0, "work_function_clean_and_covered_eV": [4.74, 5.12], "d_band_centre_of_the_clean_site_from_the_fermi_level_eV": {"Mo": -0.22}, "vibrations": {"about": "Harmonic and unscaled. The slab is fixed but for atoms bonded to the adsorbate (unless 6.5 or more times as heavy as their partner), so some modes are partly the slab's. The zero-point change is with all of it fixed. The adsorbed list has only modes with over 12% of their kinetic energy on the adsorbate. Modes against the surface are rough, and those under 100 cm⁻¹ aren't listed.", "free_per_cm": [801, 798, 798, 707, 214, 213, 213, 188, 188], "adsorbed_per_cm": [717, 479, 477, 406, 384, 334, 325, 266, 246, 219, 197, 193, 187, 181, 152, 141, 126, 124, 102, 101], "change_of_zero_point_energy_on_adsorption_eV": 0.01}, "other_relaxed_structures": [{"binding": "Its Ti is bonded to 1 Mo of the surface; 2 of its F are each bonded to 1 Mo of the surface; 1 of its F is bonded to 2 Mo of the surface.", "closest_bonds": ["adsorbate Ti (which had bonds to 4 F) to surface Mo, 2.72 Å", "adsorbate F (which had bonds to 1 Ti) to surface Mo, 2.21 Å"], "energy_from_the_same_zero_eV": -1.72}], "structure": {"about": "In Å, from the slab's nearest atom, with z along the outward normal.", "cell_ang": [[10.891, 0.0, 0.0], [-3.63, 10.268, 0.0], [0.0, 0.0, 24.0]], "adsorbate": ["Ti -1.16 -1.64 2.25", "F -0.04 -0.05 2.10", "F -2.54 -0.26 2.22", "F -1.88 -2.65 3.51", "F 0.60 -2.47 2.22"], "nearest_atoms_of_the_slab": ["Mo 0.00 0.00 0.00", "Mo -2.80 -0.06 0.12", "Mo 0.88 -2.66 0.12", "Mo -1.87 -2.65 -0.10", "Mo -0.94 2.54 -0.05", "Mo 2.71 -0.04 -0.05", "Mo -5.47 -0.06 -0.04", "Mo 1.77 -5.17 -0.04", "Mo 3.60 -2.61 -0.03", "Mo -3.66 2.53 -0.03", "Mo 1.80 2.55 -0.05", "Mo -4.58 -2.63 -0.02", "Mo -0.95 -5.20 -0.02"]}}, "as_the_other_functionals_relaxed_it": {"rev-vdW-DF2": {"lattice_longer_by_percent": 0.1, "bond_from_its_Ti_to_Mo_ang": 2.65}, "vdW-DF2": {"lattice_longer_by_percent": 2.7, "bond_from_its_Ti_to_Mo_ang": 2.73}}, "orbital_levels_from_the_vacuum_eV": {"about": "An empty level within 1.2 eV of the vacuum is left out.", "r²SCAN+rVV10": {"free_adsorbate": {"highest_filled": -10.9, "lowest_empty": -3.96}}}, "runs_below": "They are those on the slab with its adsorbate, and any that ran out of memory. The references' had like inputs, and are left out with their warnings. The first steps were stopped after six on purpose, which the DFT code can call a failure.", "run_times": ["relaxations with a learned potential, and not DFT (69 atoms): 17 s on one shared H100.", "search for poses with the learned potential PET-MAD-S 1.6.0 and D3 (69 atoms): 544 s on 16 vCPUs (AMD EPYC).", "r²SCAN+rVV10 first steps from several poses in the DFT code, 3 runs (69 atoms): 589 to 1,266 s each on 8 vCPUs (AMD EPYC).", "r²SCAN+rVV10 relaxation (69 atoms): 272 s on 8 vCPUs (AMD EPYC).", "r²SCAN+rVV10 forces at displaced structures, for vibrations, in the DFT code (69 atoms): 5,829 s on 8 vCPUs (AMD EPYC).", "r²SCAN+rVV10 single point (69 atoms): 1,051 s on 16 vCPUs (Intel Xeon).", "r²SCAN+rVV10 single point (69 atoms): 259 s on 8 vCPUs (AMD EPYC).", "rev-vdW-DF2 relaxation (69 atoms): 170 s on 8 vCPUs (AMD EPYC).", "rev-vdW-DF2 single point (69 atoms): 113 s on 8 vCPUs (AMD EPYC).", "vdW-DF2 relaxation (69 atoms): 228 s on 8 vCPUs (AMD EPYC).", "vdW-DF2 single point (69 atoms): 82 s on 8 vCPUs (AMD EPYC)."]}